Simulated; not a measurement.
{"title": "SiBr₂ leaving (*Si)₂SiBr₂, on Si(111), with one Br on each top Si atom (after 1 HBr)", "sort": "desorption of a product", "process": "chemical etching, by neutral molecules or atoms in a vacuum, with no ions, light or solvent", "equation": "(*Si)₂SiBr₂ → the surface without it + SiBr₂(g)", "notation": "A star marks an atom that is bound to the rest of the solid, a dot a dangling bond, and (g) one molecule or atom in the gas.", "surface": "Si(111), with one Br on each top Si atom. It was made from the H-ended face, with Br in place of each H. The surface had already been through (*Si)₃SiBr + HBr(g) → (*Si)₂SiBr₂ + *SiH. Each earlier step gave the lowest such product that a search found, whatever its barrier.", "series": [{"series": "A surface atom desorbs with its end groups (the atom's end groups: Br₂; the atom's bonds to the solid: 2; the earlier steps: 1 × HBr; what leaves with it: Br₂)", "what_changes": "the surface and its site", "here": "Si(111), with one Br on each top Si atom; site 1; (*Si)₂SiBr₂"}, {"series": "A surface atom desorbs with its end groups (the surface: Si(111), with one X on each top Si atom; the site: 1; the atom's end groups: X₂; the atom's bonds to the solid: 2; the earlier steps: 1 × HX; what leaves with it: X₂)", "what_changes": "the halogen X", "here": "Br"}], "method": {"slab": "The slab was cut from the bulk crystal, with 3 bilayers and an H-capped back. The lowest bilayer and its H are held. For this record DFT relaxed all but the 27 held atoms of the slab's 74 (Si₅₄H₁₀Br₁₀), in a periodic cell of 11.53 by 11.53 Å at 120° (1.15 nm²) that is 27.5 Å high.", "dft": "Plane-wave PAW DFT, with a cutoff of 510 eV (around which the plane waves fade out), a 2×2 mesh of k-points shifted from Γ by 0.5 and 0.5 of a step, Gaussian smearing of 0.01 eV and a dipole correction. Each gas is one molecule in a box, at the same cutoff. Structures were converged on r²SCAN+rVV10's own forces, to 0.03 eV/Å unless a doubt says otherwise, by our optimiser, in which a learned potential only chooses the next point. Each energy is then a single point with a search for lower electronic states, magnetic ones included. The values in HSE06-D3(BJ), rev-vdW-DF2 and RPBE are such single points on r²SCAN+rVV10's structures, and not those methods' own minima or saddles. RPBE has no dispersion term, so can put a state that dispersion binds, as it does a large adsorbed molecule, far too high.", "search": "Paths were searched with the potential PET-MAD (PET-MAD-S 1.6, learned from r²SCAN without spin), with D3(BJ) added. From 2 choices of reacting atoms it relaxed 95 poses with the bonds half made, tried to climb from 3 of them to saddles, and drove the bonds from 10 other starts, and found 12 paths, repeats included. The choices were of these sorts: directly; with its two neighbours drawn together. 7 of the lowest paths were then tried in DFT. The record gives the lowest, preferring those without side reactions. Each saddle has a negative curvature in DFT, and was followed down on both sides. A lower path, or another reaction altogether, may exist. Beside those counts, a second search from 22 new starts, with another learned potential, offered DFT two further paths. The lowest product was also sought by a second search, from new starts.", "zero_point_terms": "They are harmonic, from the vibrations of 12 atoms at and around the reacting bonds, with all the others held."}, "known_errors": ["Against seven measured activation energies of eliminations from silanes, halodisilanes and germanes in the gas, r²SCAN+rVV10 with zero-point terms was off by 0.18 eV on average (8%), and missed our mark on the changes between like reactions (0.28 eV off, or about 100% of their mean size). On those molecules ωB97M-V (7%) and CCSD(T) (5%) met our marks. Taking SiF₂, SiCl₂, GeCl₂ or GeBr₂ out of a whole dimer on a perfect (100) terrace needed about twice the energy that their measured desorption temperatures imply (2.1 eV or 93% more, for an assumed prefactor of 10¹⁴ per second), which missed our mark, so a real face probably loses them by another route.", "In a random 44 steps with a whole barrier, a harder search from another seed moved that by a mean 0.04 eV (3%), and lowered no highest saddle by over 0.05 eV, but in two it found only a barrier 0.3 or 0.5 eV (5 or 48%) higher. Of eight with a partial or stray path, it lowered one by 1.05 eV (75% of those barriers' mean). Of 11 with no barrier, it gave a saddle in one. ", "Energies are electronic ones, extrapolated to no smearing, with no zero-point, thermal or entropy terms and no spin–orbit coupling. They hold for this slab and coverage, and the slab's size wasn't varied for this case.", "A surface that earlier steps prepared may not be in its lowest form. "], "doubts": ["Some of these results are doubtful; see the notes after them."], "reacting_bonds": {"mechanism_searched": "The reacting Si atom and its Br₂ are drawn away from every atom that holds them.", "site_and_mechanism": "directly", "bonds_to_break": ["Si46–Si37", "Si46–Si43"]}, "outcome": "Two saddles were found on the path.", "values": [{"quantity": "barrier", "definition": "The energy of saddle 1 less that of the surface before the step. It's the path's largest rise from a minimum to a later saddle.", "eV": {"r²SCAN+rVV10": 0.92, "HSE06-D3(BJ)": 1.09, "rev-vdW-DF2": 0.62, "RPBE": 0.43}, "agreement": "The slab's 3 methods with dispersion span 0.47 eV, or 51% of r²SCAN+rVV10's value.", "zero_point_term_to_add_eV": {"r²SCAN+rVV10": -0.06}}, {"quantity": "reverse barrier", "definition": "The energy of saddle 1 less that of the path's end. It's the largest such rise on the way back from the path's end.", "eV": {"r²SCAN+rVV10": 0.55, "HSE06-D3(BJ)": 0.41, "rev-vdW-DF2": 0.65, "RPBE": 1.49}, "agreement": "The slab's 3 methods with dispersion span 0.24 eV, or 44% of r²SCAN+rVV10's value.", "zero_point_term_to_add_eV": {"r²SCAN+rVV10": 0.03}}, {"quantity": "largest rise", "definition": "Each method's own largest rise from one state to a later one, between the reactants and the products, among the states that it calculated. In r²SCAN+rVV10 it's from the surface before the step to saddle 1.", "eV": {"r²SCAN+rVV10": 0.92, "HSE06-D3(BJ)": 1.33, "rev-vdW-DF2": 0.62, "RPBE": 0.43}, "agreement": "The slab's 3 methods with dispersion span 0.71 eV, or 77% of r²SCAN+rVV10's value.", "zero_point_term_to_add_eV": {"r²SCAN+rVV10": -0.06}}, {"quantity": "reaction energy", "definition": "The energy of the products apart less that of the surface before the step. It's negative where the step releases energy. The surface after is the lowest of 2 relaxed forms.", "eV": {"r²SCAN+rVV10": 0.84, "HSE06-D3(BJ)": 1.33, "rev-vdW-DF2": 0.4, "RPBE": -1.29}, "agreement": "The slab's 3 methods with dispersion agree on the sign, and span 0.93 eV, or 111% of r²SCAN+rVV10's value. RPBE, without dispersion, has the opposite sign to r²SCAN+rVV10.", "zero_point_term_to_add_eV": {"r²SCAN+rVV10": -0.1}}, {"quantity": "reaction energy before anything leaves", "definition": "The energy of the path's end less that of the surface before the step.", "eV": {"r²SCAN+rVV10": 0.38, "HSE06-D3(BJ)": 0.68, "rev-vdW-DF2": -0.04, "RPBE": -1.06}, "agreement": "The slab's 3 methods with dispersion disagree on the sign, and span 0.72 eV, or 189% of r²SCAN+rVV10's value. RPBE, without dispersion, has the opposite sign to r²SCAN+rVV10.", "zero_point_term_to_add_eV": {"r²SCAN+rVV10": -0.09}}, {"quantity": "desorption energy of what leaves", "definition": "The energy of the products apart less that of the path's end. It includes the surface's relaxation afterwards, and no barrier to it was searched for.", "eV": {"r²SCAN+rVV10": 0.47, "HSE06-D3(BJ)": 0.65, "rev-vdW-DF2": 0.44, "RPBE": -0.22}, "agreement": "The slab's 3 methods with dispersion agree on the sign, and span 0.21 eV, or 45% of r²SCAN+rVV10's value. RPBE, without dispersion, has the opposite sign to r²SCAN+rVV10.", "zero_point_term_to_add_eV": {"r²SCAN+rVV10": -0.01}}], "rate_constants": {"about": "log₁₀ of rates in s⁻¹ over one saddle at one site, by harmonic transition-state theory. Each takes its method's energies, and r²SCAN+rVV10's quantum vibrations of the atoms that the zero-point terms cover, with those under 50 cm⁻¹ raised to that. The spread is that of the methods with dispersion. It isn't the whole error, since tunnelling, other paths, anharmonic motion and the other atoms' entropy are left out. None is given where a barrier is too low for the theory, or from a molecule that the method binds by under 3kT. They haven't been checked against measurements, and aren't rates of growth or etching.", "tables": [{"of": "From the surface before the step over saddle 1.", "rates": [{"celsius": 25, "log10_per_second": {"r²SCAN+rVV10": -1.5, "HSE06-D3(BJ)": -4.3, "rev-vdW-DF2": 3.7, "RPBE": 6.9}, "spread_in_decades": 8.0}, {"celsius": 250, "log10_per_second": {"r²SCAN+rVV10": 5.1, "HSE06-D3(BJ)": 3.5, "rev-vdW-DF2": 8.0, "RPBE": 9.9}, "spread_in_decades": 4.5}, {"celsius": 600, "log10_per_second": {"r²SCAN+rVV10": 8.6, "HSE06-D3(BJ)": 7.6, "rev-vdW-DF2": 10.4, "RPBE": 11.5}, "spread_in_decades": 2.8}]}, {"of": "Backwards from the path's end over saddle 1.", "rates": [{"celsius": 25, "log10_per_second": {"r²SCAN+rVV10": 1.3, "HSE06-D3(BJ)": 3.6, "rev-vdW-DF2": -0.5, "RPBE": null}, "spread_in_decades": 4.1}, {"celsius": 250, "log10_per_second": {"r²SCAN+rVV10": 5.4, "HSE06-D3(BJ)": 6.6, "rev-vdW-DF2": 4.3, "RPBE": null}, "spread_in_decades": 2.3}, {"celsius": 600, "log10_per_second": {"r²SCAN+rVV10": 7.5, "HSE06-D3(BJ)": 8.2, "rev-vdW-DF2": 6.9, "RPBE": null}, "spread_in_decades": 1.3}]}]}, "notes": ["A separate search over sites and conformers found no product of this equation alone that lies more than 0.05 eV below this path's.", "HSE06-D3(BJ)'s values are less sure, since the program warned of saddle 1 (dispersion reference change)."], "states": {"about": "All of these are r²SCAN+rVV10's, unless a key names another method. An atom's number is its place in the cell, and a bonded neighbour is any atom within about 1.3 times the sum of the covalent radii, which at a saddle can be a mere contact. Energies count from the surface before the step, with any arriving gas far away. An imaginary wavenumber is from DFT's curvature along a direction that the optimiser's model gave, so its size is a lower limit. Bader's charges are left out where their basins were doubtful, and on a slab with covalent bonds between like atoms, where their signs can mislead. Löwdin's are on another scale, and are too positive by the electrons that their orbitals miss, as their mean shows. A slab's gap and edges are those of the whole thin slab at its k-points, surface states and underside included, so they aren't the material's own. Those points omit Γ, so they can overstate even the slab's gap, and serve only to compare states. Where a molecule has no bound empty level, its LUMO is a state of its box. The dipole is the whole cell's, and is positive where its positive end is on top.", "in_order": [{"state": "the surface before the step", "is": "a minimum", "energy_eV": 0.0, "lengths_Å": {"Si46–Si37": 2.39, "Si46–Si43": 2.39}, "bonded_neighbours_Å": {"Si37": "Si50 2.34, Si49 2.35, Si46 2.39, Si31 2.40", "Si43": "Si47 2.33, Si52 2.35, Si46 2.39, Si28 2.40", "Si46": "Br73 2.20, Br64 2.24, Si43 2.39, Si37 2.39"}, "loewdin_charges_e": {"Si37": -0.03, "Si43": -0.03, "Si46": 0.49, "mean of all atoms": 0.04}, "gap_eV": {"r²SCAN+rVV10": 1.29, "HSE06-D3(BJ)": 1.74}, "band_edges_from_the_vacuum_eV": {"r²SCAN+rVV10": {"highest_filled": -5.63, "lowest_empty": -4.34}, "HSE06-D3(BJ)": {"highest_filled": -5.95, "lowest_empty": -4.21}}, "dipole_e_Å": -0.46}, {"state": "the path's start", "is": "a minimum", "energy_eV": 0.0, "lengths_Å": {"Si46–Si37": 2.39, "Si46–Si43": 2.39}}, {"state": "saddle 1", "is": "a saddle", "energy_eV": 0.92, "lengths_Å": {"Si46–Si37": 2.67, "Si46–Si43": 3.14}, "imaginary_wavenumber_per_cm": 96, "bonded_neighbours_Å": {"Si37": "Si50 2.32, Si49 2.35, Si31 2.46, Si46 2.67", "Si43": "Si47 2.31, Si28 2.36, Si52 2.36", "Si46": "Br73 2.22, Br64 2.33, Br65 2.69, Si37 2.67"}, "loewdin_charges_e": {"Si37": 0.07, "Si43": -0.19, "Si46": 0.51, "mean of all atoms": 0.04}, "gap_eV": {"r²SCAN+rVV10": 0.74, "HSE06-D3(BJ)": 1.03}, "dipole_e_Å": -0.47, "other_bonds_since_the_reactants": "Si46–Br65 formed"}, {"state": "intermediate 1", "is": "a minimum", "energy_eV": 0.4, "lengths_Å": {"Si46–Si37": 2.85, "Si46–Si43": 4.16}, "other_bonds_since_the_reactants": "Si46–Br67 and Si46–Br68 formed, and Si45–Br73 parted"}, {"state": "saddle 2", "is": "a saddle", "energy_eV": 0.52, "lengths_Å": {"Si46–Si37": 3.6, "Si46–Si43": 4.57}, "imaginary_wavenumber_per_cm": 29, "bonded_neighbours_Å": {"Si37": "Si50 2.34, Si31 2.40, Si49 2.48", "Si43": "Si47 2.33, Si28 2.35, Si52 2.46", "Si46": "Br73 2.25, Br64 2.28"}, "loewdin_charges_e": {"Si37": 0.01, "Si43": -0.02, "Si46": 0.39, "mean of all atoms": 0.04}, "gap_eV": {"r²SCAN+rVV10": 0.75, "HSE06-D3(BJ)": 1.08}, "dipole_e_Å": -0.65, "other_bonds_since_the_reactants": "Si45–Br73 parted"}, {"state": "the path's end", "is": "a minimum", "energy_eV": 0.38, "lengths_Å": {"Si46–Si37": 4.82, "Si46–Si43": 4.8}, "bonded_neighbours_Å": {"Si37": "Si50 2.34, Si31 2.35, Si49 2.47", "Si43": "Si47 2.34, Si28 2.35, Si52 2.47", "Si46": "Br64 2.26, Br73 2.26"}, "loewdin_charges_e": {"Si37": 0.01, "Si43": 0.0, "Si46": 0.42, "mean of all atoms": 0.04}, "gap_eV": {"r²SCAN+rVV10": 0.72, "HSE06-D3(BJ)": 1.08}, "dipole_e_Å": -0.68, "other_bonds_since_the_reactants": "Si45–Br73 parted"}, {"state": "the surface after the step", "is": "a minimum", "bonded_neighbours_Å": {"Si37": "Si50 2.34, Si31 2.35, Si49 2.47", "Si43": "Si47 2.33, Si28 2.35, Si52 2.47"}, "loewdin_charges_e": {"Si37": 0.01, "Si43": 0.0, "mean of all atoms": 0.04}, "gap_eV": {"r²SCAN+rVV10": 0.73, "HSE06-D3(BJ)": 1.08}, "band_edges_from_the_vacuum_eV": {"r²SCAN+rVV10": {"highest_filled": -5.71, "lowest_empty": -4.98}, "HSE06-D3(BJ)": {"highest_filled": -6.0, "lowest_empty": -4.91}}, "dipole_e_Å": -0.49}, {"state": "the leaving gas", "is": "a molecule of SiBr₂", "bonded_neighbours_Å": {"Si46": "Br73 2.25, Br64 2.25"}, "loewdin_charges_e": {"Si46": 0.46, "mean of all atoms": 0.06}, "homo_lumo_gap_eV": {"r²SCAN+rVV10": 2.97, "HSE06-D3(BJ)": 3.72}}]}, "structures": {"about": "Positions in Å of the reacting groups and the atoms that hold them, with the vacuum along +z. The minima and saddles are r²SCAN+rVV10's. The slab is periodic in its plane, so two bonded atoms may be printed a cell apart.", "the path's start": "Si28 1.97 5.54 11.51; Si31 5.71 5.53 11.51; Si37 5.75 5.66 13.91; Si43 1.94 5.66 13.90; Si45 3.85 2.19 13.68; Si46 3.84 5.18 15.26; Si47 1.84 7.92 14.49; Si49 7.68 4.51 14.59; Si50 5.85 7.92 14.50; Si52 0.01 4.51 14.59; Br64 3.84 6.20 17.26; Br65 1.44 8.08 16.66; Br73 3.81 3.28 16.36", "saddle 1": "Si28 1.93 5.53 11.47; Si31 5.68 5.52 11.57; Si37 5.73 5.67 14.02; Si43 2.13 5.52 13.82; Si45 3.92 2.26 13.73; Si46 4.18 5.53 16.20; Si47 1.98 7.76 14.34; Si49 7.70 4.51 14.59; Si50 5.86 7.96 14.38; Si52 0.09 4.55 14.51; Br64 4.63 5.75 18.47; Br65 2.31 7.41 16.62; Br73 3.34 3.51 16.60", "saddle 2": "Si28 1.96 5.56 11.43; Si31 5.71 5.56 11.50; Si37 5.39 5.57 13.88; Si43 2.30 5.55 13.76; Si45 3.86 2.04 13.77; Si46 4.99 5.19 17.43; Si47 2.01 7.74 14.51; Si49 7.52 4.46 14.48; Si50 5.71 7.81 14.47; Si52 0.22 4.46 14.51; Br64 5.88 5.86 19.42; Br65 2.05 7.67 16.75; Br73 3.34 3.88 18.23", "the path's end": "Si28 1.96 5.56 11.43; Si31 5.72 5.56 11.43; Si37 5.40 5.57 13.76; Si43 2.30 5.57 13.76; Si45 3.85 2.04 13.77; Si46 3.82 4.43 18.17; Si47 2.01 7.75 14.52; Si49 7.47 4.46 14.52; Si50 5.69 7.76 14.51; Si52 0.23 4.46 14.51; Br64 5.21 5.46 19.63; Br65 1.98 7.72 16.76; Br73 2.46 3.38 19.63"}, "notes_on_the_results": {"doubts": ["The layer is crowded, with a Br of the reacting atom 3.08 Å from another atom's, and the energies include that strain or its relief.", "By intermediate 1, Si45–Br73 parted too. The equation doesn't show that, and the energies include it."]}, "run_times": ["r²SCAN+rVV10 relaxation, with the learned potential PET-MAD choosing the steps, 8 runs (71 to 74 atoms): 23 to 79 s each on 16 vCPUs (AMD EPYC, Intel Xeon).", "r²SCAN+rVV10 single point, with a search for lower electronic states, 14 runs (71 to 74 atoms): 44 to 439 s each on 16 vCPUs (AMD EPYC, Intel Xeon).", "search for the lowest product with the learned potential PET-MAD and D3(BJ), 2 runs (74 atoms): 100 to 175 s each on 16 vCPUs (AMD EPYC, Intel Xeon).", "r²SCAN+rVV10 relaxation of a molecule in the DFT code, with the learned potential PET-MAD choosing the steps, 2 runs (2 to 3 atoms): 11 to 27 s each on 8 vCPUs (AMD EPYC, Intel Xeon).", "r²SCAN+rVV10 single point of a molecule in the DFT code, with a search for lower electronic states, 2 runs (2 to 3 atoms): 13 to 22 s each on 8 vCPUs (AMD EPYC).", "relaxations with the learned potential PET-MAD and D3(BJ) (74 atoms): 191 s on 8 vCPUs (AMD EPYC).", "search for the step's paths with the learned potential PET-MAD and D3(BJ) (74 atoms): 413 s on 16 vCPUs (AMD EPYC).", "starts for a second search with the learned potential PET-MAD and D3(BJ) (74 atoms): 180 s on 8 vCPUs (AMD EPYC).", "searches for saddles and their ends with a learned potential, and not DFT (74 atoms): 15 s on one shared H100.", "single points on a second search's paths with the learned potential PET-MAD and D3(BJ) (74 atoms): 37 s on 4 vCPUs (AMD EPYC).", "r²SCAN+rVV10 search for saddles and their ends in the DFT code, with the learned potential PET-MAD choosing the steps (74 atoms): 2,941 s on 16 vCPUs (AMD EPYC).", "first guesses at the step's saddles with the learned potential PET-MAD and D3(BJ) (74 atoms): 101 s on 16 vCPUs (Intel Xeon).", "relaxations with a learned potential, and not DFT (71 atoms): 6 s on one shared H100.", "checks of the proposed structures with the learned potential PET-MAD and D3(BJ) (74 atoms): 20 s on 8 vCPUs (AMD EPYC).", "rev-vdW-DF2 single point of a molecule in the DFT code, with a search for lower electronic states (3 atoms): 12 s on 8 vCPUs (AMD EPYC).", "RPBE single point of a molecule in the DFT code, with a search for lower electronic states (3 atoms): 11 s on 8 vCPUs (Intel Xeon).", "HSE06-D3(BJ) single point of a molecule in the DFT code, with a search for lower electronic states (3 atoms): 13 s on 8 vCPUs (AMD EPYC).", "rev-vdW-DF2 single point, with a search for lower electronic states (74 atoms): 96 s on 16 vCPUs (Intel Xeon).", "RPBE single point, with a search for lower electronic states (74 atoms): 66 s on 16 vCPUs (Intel Xeon).", "HSE06-D3(BJ) single point, with a search for lower electronic states (74 atoms): 15 s on one H200.", "rev-vdW-DF2 single points on 4 structures in the DFT code, with a search for lower electronic states (74 atoms): 688 s on 16 vCPUs (Intel Xeon).", "RPBE single points on 4 structures in the DFT code, with a search for lower electronic states (74 atoms): 267 s on 16 vCPUs (Intel Xeon).", "HSE06-D3(BJ) single points on 4 structures in the DFT code, with a search for lower electronic states (74 atoms): 53 s on one H200.", "r²SCAN+rVV10 force constants by finite differences in the DFT code, 5 runs (71 to 74 atoms): 639 to 1,001 s each on 16 vCPUs (AMD EPYC 9755).", "r²SCAN+rVV10 force constants by finite differences in the DFT code (3 atoms): 51 s on 8 vCPUs (Intel Xeon)."]}